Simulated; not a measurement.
{"formula": "Sc3Ir4Sn", "space_group": "R-3m", "property": "phonon spectrum", "method": {"name": "harmonic phonons by finite displacements in r²SCAN", "program": "The DFT code for the forces and phonopy 4.13 for the interpolation, with our own scripts for the force constants and sums", "known_error": "In our tests on crystals that r²SCAN makes magnetic metals, the highest optical frequency at Γ, without any longitudinal shift, was typically 4% from the measured one and at worst 19% (12 crystals), but it gave a stable ferromagnet (hcp Co) a large imaginary mode in two programs."}, "notes": ["The force constants are from frozen waves at 6 distinct wavevectors, on a superlattice that is at least 9 Å across. The softest waves were calculated again with more k-points.", "Its magnetic state has less symmetry than its space group, as has any distortion that comes with it, which can split modes, and where it makes two kinds of one named point, the softer is listed.", "The electrons are smeared by 0.15 eV, which weakens any anomaly that comes from the Fermi surface.", "The sums over the modes are given whether or not the crystal survives to each temperature, and leave out anharmonicity, thermal expansion, the electrons' part and the spins' part.", "The k-points can move a metal's low modes far: in our tests a denser mesh raised one by half in one metal, and made a large imaginary one real in another.", "The spectrum is that of this magnetic state, and weak moments that the real metal lacks could hide an instability.", "An instability that the Fermi surface causes between the calculated wavevectors could be missed, as could a weak one to a uniform strain.", "The Debye temperature is that of a Debye spectrum with the same mean frequency, and can lie far from the usual one, which rests on the sound waves.", "A negative frequency is an imaginary one.", "Wavevectors q are in the reciprocal axes of the conventional cell.", "The values leave out spin–orbit coupling."], "caution": "Some of these results are doubtful; see the notes after them.", "structure": {"cell": {"a": 4.542, "c": 22.372}, "sites": [["Sc", "3a", 0, 0, 0], ["Sc", "6c", 0, 0, 0.2491], ["Ir", "6c", 0, 0, 0.1233], ["Ir", "6c", 0, 0, 0.3742], ["Sn", "3b", 0, 0, 0.5]], "relaxed_in": "r²SCAN", "starting_structure": "a calculated one from the Alexandria database"}, "values": {"has_imaginary_modes": null, "highest_frequency_cm-1": 329, "optical_frequencies_at_gamma_cm-1": [83, 83, 91, 94, 112, 119, 125, 128, 135, 157, 163, 166, 223, 225, 232, 247, 252, 268, 269, 275, 295], "frequencies_at_zone_boundary_cm-1": {"q = (0, 0, 3/2)": [7, 28, 48, 51, 88, 92, 109, 111, 117, 117, 121, 125, 160, 166, 166, 222, 223, 248, 249, 252, 266, 267, 271, 291], "q = (1/2, 0, 1/2)": [69, 83, 89, 92, 101, 102, 104, 106, 107, 118, 118, 122, 147, 159, 163, 209, 214, 222, 248, 263, 270, 278, 295, 308], "q = (0, 1/2, 1)": [75, 77, 82, 88, 94, 96, 108, 116, 116, 119, 119, 140, 146, 152, 158, 214, 219, 230, 245, 247, 270, 276, 277, 329]}, "dispersion_cm-1": {"(ζ, 0, 0)": {"ζ = 0": [0, 0, 0, 83, 83, 91, 94, 112, 119, 125, 128, 135, 157, 163, 166, 223, 225, 232, 247, 252, 268, 269, 275, 295], "ζ = 3/8*": [52, 74, 92, 95, 101, 105, 107, 108, 110, 112, 117, 123, 147, 158, 163, 215, 217, 224, 248, 258, 268, 272, 295, 310], "ζ = 3/4*": [63, 68, 70, 73, 95, 98, 106, 113, 114, 117, 119, 123, 155, 160, 162, 214, 222, 231, 251, 261, 267, 272, 291, 293], "ζ = 9/8*": [23, 37, 57, 72, 75, 103, 107, 111, 115, 118, 118, 128, 158, 164, 166, 219, 222, 237, 249, 257, 266, 270, 280, 292], "ζ = 3/2": [81, 82, 91, 92, 101, 102, 105, 106, 113, 119, 119, 128, 146, 155, 158, 218, 223, 225, 242, 252, 269, 274, 292, 322]}, "(ζ, ζ, 0)": {"ζ = 0": [0, 0, 0, 83, 83, 91, 94, 112, 119, 125, 128, 135, 157, 163, 166, 223, 225, 232, 247, 252, 268, 269, 275, 295], "ζ = 1/6*": [46, 57, 88, 95, 98, 102, 104, 107, 108, 113, 117, 125, 153, 155, 163, 214, 223, 230, 246, 250, 270, 271, 295, 302], "ζ = 1/4*": [68, 78, 90, 94, 100, 103, 105, 109, 112, 114, 119, 122, 149, 150, 161, 216, 221, 225, 244, 250, 270, 278, 299, 310], "ζ = 1/3*": [79, 87, 94, 95, 100, 101, 105, 106, 109, 113, 123, 125, 148, 156, 158, 211, 215, 221, 247, 256, 270, 288, 297, 308], "ζ = 1/2": [81, 82, 91, 92, 101, 102, 105, 106, 113, 119, 119, 128, 146, 155, 158, 218, 223, 225, 242, 252, 269, 274, 292, 322]}, "(0, 0, ζ)": {"ζ = 0": [0, 0, 0, 83, 83, 91, 94, 112, 119, 125, 128, 135, 157, 163, 166, 223, 225, 232, 247, 252, 268, 269, 275, 295], "ζ = 3/8*": [-8, 13, 27, 70, 83, 94, 100, 112, 118, 124, 126, 134, 158, 163, 166, 223, 225, 233, 247, 253, 268, 269, 275, 294], "ζ = 3/4*": [-13, 25, 52, 55, 72, 102, 104, 111, 116, 122, 123, 131, 159, 164, 166, 223, 224, 237, 248, 254, 268, 268, 273, 293], "ζ = 9/8*": [-11, 37, 39, 61, 73, 101, 108, 110, 118, 119, 119, 128, 160, 166, 166, 222, 224, 243, 249, 254, 267, 268, 272, 292], "ζ = 3/2": [7, 28, 48, 51, 88, 92, 109, 111, 117, 117, 121, 125, 160, 166, 166, 222, 223, 248, 249, 252, 266, 267, 271, 291]}}, "density_of_states": {"bin_width_cm-1": 20, "percent_of_modes": [0, 1, 2, 5, 13, 23, 6, 8, 4, 0, 7, 6, 8, 8, 6, 3, 0]}, "mean_frequency_cm-1": 165, "mean_frequency_by_element_cm-1": {"Sc": 247, "Ir": 107, "Sn": 149}, "debye_temperature_of_the_mean_frequency_K": 316, "widest_gap_cm-1": 42, "branch_groups": [{"branches": 15, "range_cm-1": [0, 166], "kinetic_energy_percent": {"Ir": 77, "Sn": 18}}, {"branches": 9, "range_cm-1": [208, 329], "kinetic_energy_percent": {"Sc": 93}}], "zero_point_energy_meV_per_atom": 30.7, "vibrational_free_energy_meV_per_atom": {"50 K": 30, "100 K": 26, "200 K": 6, "298 K": -24, "600 K": -161, "1000 K": -402}, "vibrational_entropy_J_per_K_mol_atoms": {"50 K": 3.7, "100 K": 12.0, "200 K": 25.3, "298 K": 34.4, "600 K": 51.3, "1000 K": 63.9}, "isochoric_heat_capacity_J_per_K_mol_atoms": {"50 K": 7.8, "100 K": 16.0, "200 K": 21.8, "298 K": 23.4, "600 K": 24.6, "1000 K": 24.8}, "isochoric_specific_heat_at_298_K_J_per_g_K": 0.183, "mean_on_site_force_constant_N_per_m": {"Sc": 168, "Ir": 144, "Sn": 168}, "rms_displacement_along_one_axis_at_298_K_Å": null, "rms_displacement_along_one_axis_at_0_K_Å": null, "rms_displacement_by_axis_at_298_K_Å": null}, "ground_state": {"method": "r²SCAN", "program": "dft", "energy_above_hull_meV_per_atom": 48, "magnetic_order": "ferromagnetic", "kind_of_order_is_decided_in_this_method": false}, "notes_on_the_results": {"notes": ["No mode is imaginary at the wavevectors that were calculated. Between them the interpolation dips to 24i cm⁻¹ in a few modes, which is probably its own error. Calculated directly at q = (0, 0, 1), a wave that triples the cell, where it gave 13i, the lowest mode is 14 cm⁻¹.", "The zone's boundary is listed only where a wave doubles the cell. The softest mode there has 75% of its kinetic energy on Ir and 18% on Sn, and moves the atoms mostly perpendicular to c.", "The displacements are unsettled and may be far off, and the sums at 50 to 200 K are less sure than the rest, since they rest on the longest waves, which the interpolation makes too soft.", "A mode at Γ or on the zone's boundary is too soft, beside the calculation's noise, to be sure of its frequency or that it's real.", "The forces are those of its calculated ferromagnetic order at 0 K.", "The dispersion's lines are in the reciprocal axes of the conventional cell, and run from Γ up to the wave that doubles the primitive cell. A point with * is interpolated, which is least sure for the lowest branches, and can make a real mode imaginary. On a superlattice under 10 Å across, a low mode with * can be off by half or more, as one was in our test of HfVGe. The moments make some equivalent directions unlike. Each line is only one of those, and its indices don't say which. Here the interpolation may well make the lowest modes too soft.", "The remaining notes are on the crystal's structure and ground state.", "The magnetic order is undecided, since the lowest states are too close to rank with confidence. DFT often gives a metal weak moments that the real one lacks, so this one's may not be real.", "A distortion to a lower symmetry strains the crystal by up to 2.5%, which is averaged out in the structure that is given.", "Spin–orbit coupling takes the ground state's density of states at the Fermi level from 0.29 to 0.35 per eV per atom."]}, "run_times": {"this_property": ["r²SCAN single point, 99 runs (spin-polarised): from 31 s (8 atoms, 768 k-points) to 22 min (24 atoms, 256 k-points) on 16 vCPUs, summing to 8.1 h.", "phonopy, phonon spectrum and thermal properties from given force constants (8 atoms): 1 s on 4 vCPUs (AMD EPYC).", "phonopy, phonon density of states from given force constants (8 atoms): 1 s on 4 vCPUs (AMD EPYC).", "phonopy, phonon dispersion from given force constants (8 atoms): 1 s on 4 vCPUs (AMD EPYC).", "Together these used 129 vCPU-hours."]}}